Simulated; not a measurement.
{"formula": "ThFe4As12", "space_group": "Im-3", "property": "electric field gradients and quadrupole couplings", "method": {"name": "r²SCAN", "program": "dft", "known_error": "In our tests on 74 crystals, 83 quadrupole couplings of various elements lay typically 10% from the measured ones, and within 25% four times in five, though small ones can be far off."}, "notes": ["The gradients are for atoms at rest. Vzz is the tensor's principal value of largest size. A coupling is the size of eQVzz/h, for the isotope's tabulated quadrupole moment Q (Stone, IAEA, INDC(NDS)-0833, 2021).", "Spin–orbit coupling is left out, which can move the gradients at and beside Th. In our tests it moved some heavy elements' by next to nothing, and Bi's in Bi₂Se₃ by over half."], "structure": {"cell": {"a": 8.277}, "sites": [["Th", "2a", 0, 0, 0], ["Fe", "8c", 0.25, 0.25, 0.25], ["As", "24g", 0, 0.1556, 0.3435]], "relaxed_in": "r²SCAN", "starting_structure": "a calculated one from the Alexandria database"}, "values": {"sites": {"Th": {"Vzz_1e21_V_per_m2": 0.0}, "Fe": {"Vzz_1e21_V_per_m2": 1.99, "asymmetry": 0.0}, "As": {"Vzz_1e21_V_per_m2": -14.8, "asymmetry": 0.34, "Vzz_axis": "along ⟨100⟩", "isotope": "75As", "quadrupole_coupling_size_MHz": 112, "highest_NQR_line_MHz": 56.9}}}, "ground_state": {"method": "r²SCAN", "program": "dft", "energy_above_hull_meV_per_atom": 0, "magnetic_order": "none"}, "notes_on_the_results": {"notes": ["By Löwdin's projections, As's p orbital along the axis of Vzz holds 1.26 electrons, and the two across it 1.07 each on average. These counts move charge from anions to cations, so they compare only between sites with like neighbours, and to about 0.03 electron. In our tests an imbalance of under 0.2 electron followed the gradient poorly.", "The remaining notes are on the crystal's structure and ground state.", "At its size, the gap in r²SCAN is typically 20 to 40% too narrow, by our tests, and can be under half the real one."]}, "run_times": {"this_property": ["r²SCAN single point with electric field gradients (17 atoms, 6×6×6 k-mesh): 14 s on 4 vCPUs (Intel Xeon).", "r²SCAN single point (17 atoms, 6×6×6 k-mesh): 19 s on 4 vCPUs (Intel Xeon).", "Together these used 2.2 vCPU-minutes."]}}